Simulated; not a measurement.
{"stack_from_the_bottom_up": "Cu(111) | PtSi(010)", "subject": "The electrical resistance and the adhesion of a clean, sharp join of two conductors, as at the floor of a via in a chip's wiring.", "series": ["Sharp joins with Cu(111) (what changes is the other conductor, and with it the match of the lattices)", "Sharp joins with PtSi(010) (what changes is the other conductor, and with it the match of the lattices)"], "method": {"structure": "Plane-wave PAW r²SCAN in our DFT code, at 0 K, with a smooth cutoff centred on 570 eV and no spin–orbit coupling. The slab has 232 atoms and 133 Å², with vacuum beyond it and a dipole correction. Its crystals share one plane lattice, at which each bulk was relaxed along the normal. Each lead's outer planes keep that bulk's spacing, and the upper ones move as one block. The rest was relaxed with 8 k-points in the plane and 0.2 eV of Gaussian smearing, without spin.", "search": "The learned potentials PET-MAD-XS and PET-MAD proposed forms, in 360 relaxations and short anneals. Those varied each crystal's translation and twin, and the number of each lead's atoms at its face (by whole formula units), which come from or go to its bulk. 2 of 2 independent searches ended within 0.01 J/m² of PET-MAD's lowest. r²SCAN relaxed 6 forms, and the lowest that kept both leads' crystals whole is given, whose start PET-MAD had put 0.02 J/m² over its own. The faces, their terminations and orientation, and the repeat were chosen, and not searched. The interfaces were kept sharp, so mixing and reaction weren't tried.", "resistance": "Landauer transmission at zero bias between two semi-infinite perfect crystals, from plane-wave PAW DFT in our DFT code, in r²SCAN, PBEsol and LAK (the meta-GGA of Lebeda, Aschebrock and Kümmel), all on one structure. The junction's potential comes from a slab of 432 atoms, with about 15 Å or more of each crystal, k-points that span 38 Å or more, a Gaussian smearing of 0.1 eV and no search for lower electronic states. Each crystal's potential comes from a bulk run of its own. The plane waves fade out smoothly around 570 eV in r²SCAN, 360 eV in PBEsol and 570 eV in LAK. The conductance per area, G, is averaged over the electrons' energies at 300 K, with the atoms at rest, and is summed over 42 inequivalent k-points in r²SCAN, on a fixed mesh of 10×8. With G₁ and G₂ the perfect crystals' ballistic conductances, the specific resistance is 1/G − (1/G₁ + 1/G₂)/2, a formula that takes the arriving electrons' directions to be randomised. 1 fΩ m² is 10⁻¹⁵ Ω m².", "adhesion": "The work of adhesion parts two materials. A bare lead is left with a perfect, pure face, for which any atoms come from or go to its bulk. Each half keeps the stack's plane lattice, and was shaken and relaxed by r²SCAN, with no search for reconstructions. The energies are single points with 16 k-points and 0.15 eV of smearing, extrapolated to none, each with a search for lower electronic states, which tries other magnetic orders in r²SCAN only. PBEsol and RPBE use r²SCAN's structures, scaled evenly to their own mean volume of the two leads."}, "checks_and_errors": {"resistance": "This method missed its lab check. On sharp joins of 27 pairs of elemental metals, the main method differed from the resistances measured in cold, mostly sputtered multilayers by a factor of 1.8 on average, with 16 too high, and several off by over threefold. A magnet counted by a quarter of the sum of its two spins' resistances. Without the 4 pairs that mix most in those samples the mean factor was 1.6. Where two pairs' measurements differ by over 75%, it ordered them rightly 83% of the time. Through a layer of h-BN it was many orders of magnitude under the one measurement, whose transferred sheet may not have been in clean contact. We found no usable measurement for a conducting liner, a residue or a compound's join. As a second code, SIESTA with TBtrans repeated 88 of our smaller junctions in PBEsol, on the same structures and by the same formula. Of those, 53 had a liner or residue, and 81 were drawn at random. It gave no result on 2 more. It hadn't finished 2 more. Our DFT code's whole resistance differed from SIESTA's by a median 1.9%, and by at most 17%.", "adhesion": "Works of adhesion missed our lab check, on 12 similar pairs, nearly all with Cu. Clean cells at 0 K differed from the measurements, most of which were made hot, by 99% of their size on average (10 too high).", "our_tests_of_these_stacks": "In 12 stacks, longer leads with refined k-points moved the resistance by under 4%, but by 9% through graphene. In eight, denser k-points moved the work by under 1%. Relaxing 4 Å more of each lead moved the work by up to 3%, and the resistance by up to 4% in six joins and by 5, 9 and 21% through three crystalline films. In 12 joins drawn at random, a search of twice the effort from another seed found a form over 0.01 J/m² lower once, by 0.02 J/m². Another orientation can change both values far more. ", "limits": "A real join is often rough, mixed or contaminated. A small repeat has no widely spaced misfit dislocations, and fixes the crystals' orientation and strain."}, "layers_in_r²SCAN": {"lower Cu": {"crystal": "fcc", "surface_cells": 24, "principal_strains_in_the_plane_percent": [1.2, -0.8], "strain_along_the_normal_percent": -0.1}, "upper PtSi": {"crystal": "MnP type", "axes_of_its_indices_A": [5.6, 3.6, 6.0], "surface_cells": 4, "principal_strains_in_the_plane_percent": [0.9, -1.1], "strain_along_the_normal_percent": 0.1, "least_angle_between_its_closest_rows_and_those_of_the_crystal_below_deg": 8}, "atoms_added_to_the_lower_and_the_upper_lead's_perfect_face": [0, 0]}, "resistance": {"by_method": {"r²SCAN": {"specific_resistance_fOhm_m2": 1.2, "conductance_per_fOhm_m2": 0.3529, "perfect_crystal's_ballistic_conductance_per_fOhm_m2": {"lower Cu": 1.12, "upper PtSi": 0.423}, "percent_of_channels_reflected": {"lower Cu": 68.4, "upper PtSi": 16.6}, "percent_that_must_reflect_for_want_of_a_channel_at_the_same_wavevector_of_this_cell": {"lower Cu": 62.0, "upper PtSi": 0.0}, "change_in_the_resistance_on_every_other_k_point_percent": -2.4}, "PBEsol": {"specific_resistance_fOhm_m2": 1.18, "conductance_per_fOhm_m2": 0.3578, "perfect_crystal's_ballistic_conductance_per_fOhm_m2": {"lower Cu": 1.11, "upper PtSi": 0.428}, "percent_of_channels_reflected": {"lower Cu": 67.9, "upper PtSi": 16.4}, "percent_that_must_reflect_for_want_of_a_channel_at_the_same_wavevector_of_this_cell": {"lower Cu": 62.0, "upper PtSi": 1.0}, "change_in_the_resistance_on_every_other_k_point_percent": -3.1}, "LAK": {"specific_resistance_fOhm_m2": 1.23, "conductance_per_fOhm_m2": 0.3486, "perfect_crystal's_ballistic_conductance_per_fOhm_m2": {"lower Cu": 1.11, "upper PtSi": 0.42}, "percent_of_channels_reflected": {"lower Cu": 68.7, "upper PtSi": 17.0}, "percent_that_must_reflect_for_want_of_a_channel_at_the_same_wavevector_of_this_cell": {"lower Cu": 63.0, "upper PtSi": 1.0}, "change_in_the_resistance_on_every_other_k_point_percent": -2.6}, "PBEsol+SOC": {"no_result": "It ran out of memory."}}, "range_across_methods_as_percent_of_their_mean": 4.3, "what_it_adds_to_a_via_of_10_by_10_nm_in_r²SCAN_ohm": 12.0, "specific_resistance_if_the_join_scattered_every_electron_at_random_from_r²SCAN's_leads_fOhm_m2": 1.63}, "adhesion": {"lower Cu | upper PtSi": {"work_of_adhesion_J_m2": {"r²SCAN": 2.51, "PBEsol": 2.68, "RPBE": 1.79}, "work_functions_of_the_parted_faces_in_r²SCAN_eV": {"lower half": 4.84, "upper half": 4.97}}}, "other_low_forms": [{"r²SCAN_energy_over_the_given_form_J_m2": 0.011, "r²SCAN_specific_resistance_fOhm_m2": 1.2, "doubts": ["Some of these results are doubtful; see the notes after them."], "notes_on_the_results": {"doubts": ["In r²SCAN: a crystal's potential in the slab strays from its bulk's by over 0.15 eV somewhere, so the slab may be too short."]}}], "bonds_and_charges_in_r²SCAN": {"lower Cu | upper PtSi": {"spacing_of_the_two_first_layers_A": 2.14, "their_ranges_of_heights_A": [0.48, 0.36], "pairs_of_the_two_materials": {"Cu-Si": {"shortest_A": 2.25, "within_2.92_A": {"per_nm2": 17.3, "mean_A": 2.5}}, "Cu-Pt": {"shortest_A": 2.5, "within_3.22_A": {"per_nm2": 18.8, "mean_A": 2.79}}}, "atoms_at_the_interface": {"lower Cu": {"Cu": {"atoms": 24, "mean_bader_charge_e": 0.02}}, "upper PtSi": {"Si": {"atoms": 8, "mean_bader_charge_e": 0.83}, "Pt": {"atoms": 8, "mean_bader_charge_e": -1.18}}}}, "the leads' deeper relaxed planes": {"lower Cu": {"Cu": {"atoms": 48, "mean_bader_charge_e": 0.0}}, "upper PtSi": {"Si": {"atoms": 24, "mean_bader_charge_e": 1.24}, "Pt": {"atoms": 24, "mean_bader_charge_e": -1.15}}}, "net_bader_charge_e_per_nm2": {"lower Cu": 0.4, "upper PtSi": -0.4}}, "structure": {"about": "The relaxed slab. Its first 48 atoms and its next 48 are perfect crystal, which the lower and the upper lead continue.", "cell_A": [[11.1272, 0.0, 0.0], [-5.4186, 11.9796, 0.0], [0.0, 0.0, 35.0]], "atoms_A": [["Cu", 8.624, 5.291, 8.562], ["Cu", -2.241, 7.786, 8.562], ["Cu", -1.979, 10.282, 8.562], ["Cu", 3.701, 0.798, 8.562], ["Cu", 3.963, 3.294, 8.562], ["Cu", 4.225, 5.79, 8.562], ["Cu", 4.487, 8.286, 8.562], ["Cu", 4.749, 10.781, 8.562], ["Cu", 10.43, 1.297, 8.562], ["Cu", -0.435, 3.793, 8.562], ["Cu", -0.173, 6.289, 8.562], ["Cu", 0.089, 8.785, 8.562], ["Cu", 0.351, 11.28, 8.562], ["Cu", 6.032, 1.797, 8.562], ["Cu", 6.294, 4.292, 8.562], ["Cu", 6.556, 6.788, 8.562], ["Cu", 6.818, 9.284, 8.562], ["Cu", -4.048, 11.78, 8.562], ["Cu", 1.633, 2.296, 8.562], ["Cu", 1.895, 4.791, 8.562], ["Cu", 2.157, 7.287, 8.562], ["Cu", 2.419, 9.783, 8.562], ["Cu", 8.1, 0.299, 8.562], ["Cu", 8.362, 2.795, 8.562], ["Cu", 7.998, 6.613, 6.5], ["Cu", -2.867, 9.109, 6.5], ["Cu", -2.605, 11.605, 6.5], ["Cu", 3.075, 2.121, 6.5], ["Cu", 3.337, 4.617, 6.5], ["Cu", 3.6, 7.112, 6.5], ["Cu", 3.862, 9.608, 6.5], ["Cu", 9.542, 0.124, 6.5], ["Cu", 9.804, 2.62, 6.5], ["Cu", -1.061, 5.116, 6.5], ["Cu", -0.799, 7.612, 6.5], ["Cu", -0.537, 10.107, 6.5], ["Cu", 5.144, 0.623, 6.5], ["Cu", 5.406, 3.119, 6.5], ["Cu", 5.668, 5.615, 6.5], ["Cu", 5.93, 8.111, 6.5], ["Cu", 6.192, 10.607, 6.5], ["Cu", 0.745, 1.123, 6.5], ["Cu", 1.007, 3.618, 6.5], ["Cu", 1.269, 6.114, 6.5], ["Cu", 1.531, 8.61, 6.5], ["Cu", 1.793, 11.106, 6.5], ["Cu", 7.474, 1.622, 6.5], ["Cu", 7.736, 4.118, 6.5], ["Si", 3.524, 8.136, 24.041], ["Si", 3.452, 2.146, 24.041], ["Si", -2.039, 8.136, 24.041], ["Si", 9.015, 2.146, 24.041], ["Si", 6.274, 6.128, 24.041], ["Si", 6.201, 0.139, 24.041], ["Si", 0.71, 6.128, 24.041], ["Si", 0.638, 0.139, 24.041], ["Pt", -3.04, 10.463, 24.041], ["Pt", 8.015, 4.474, 24.041], ["Pt", 2.524, 10.463, 24.041], ["Pt", 2.451, 4.474, 24.041], ["Pt", 5.3, 9.787, 24.041], ["Pt", 5.227, 3.797, 24.041], ["Pt", -0.264, 9.787, 24.041], ["Pt", -0.336, 3.797, 24.041], ["Si", -4.014, 9.124, 25.848], ["Si", 7.04, 3.135, 25.848], ["Si", 1.549, 9.124, 25.848], ["Si", 1.477, 3.135, 25.848], ["Si", 4.363, 11.132, 25.848], ["Si", 4.291, 5.142, 25.848], ["Si", -1.201, 11.132, 25.848], ["Si", -1.273, 5.142, 25.848], ["Pt", 2.549, 6.797, 25.848], ["Pt", 2.477, 0.807, 25.848], ["Pt", -3.014, 6.797, 25.848], ["Pt", 8.041, 0.807, 25.848], ["Pt", 5.337, 7.473, 25.848], ["Pt", 5.265, 1.483, 25.848], ["Pt", -0.226, 7.473, 25.848], ["Pt", -0.299, 1.483, 25.848], ["Si", 3.524, 8.136, 27.655], ["Si", 3.452, 2.146, 27.655], ["Si", -2.039, 8.136, 27.655], ["Si", 9.015, 2.146, 27.655], ["Si", 6.274, 6.128, 27.655], ["Si", 6.201, 0.139, 27.655], ["Si", 0.71, 6.128, 27.655], ["Si", 0.638, 0.139, 27.655], ["Pt", -3.04, 10.463, 27.655], ["Pt", 8.015, 4.474, 27.655], ["Pt", 2.524, 10.463, 27.655], ["Pt", 2.451, 4.474, 27.655], ["Pt", 5.3, 9.787, 27.655], ["Pt", 5.227, 3.797, 27.655], ["Pt", -0.264, 9.787, 27.655], ["Pt", -0.336, 3.797, 27.655], ["Cu", -0.615, 1.362, 14.955], ["Cu", -0.409, 3.845, 14.551], ["Cu", -0.118, 6.326, 14.644], ["Cu", 0.158, 8.73, 14.677], ["Cu", 0.422, 11.263, 14.717], ["Cu", 6.006, 1.807, 14.95], ["Cu", 6.405, 4.317, 14.71], ["Cu", 6.636, 6.825, 14.667], ["Cu", -4.213, 9.319, 14.812], ["Cu", -3.959, 11.832, 14.7], ["Cu", 1.676, 2.381, 14.921], ["Cu", 1.913, 4.839, 14.603], ["Cu", 2.25, 7.233, 14.912], ["Cu", 2.477, 9.717, 14.699], ["Cu", 8.133, 0.398, 15.032], ["Cu", 8.388, 2.849, 14.72], ["Cu", -2.421, 5.353, 14.629], ["Cu", -2.191, 7.78, 14.592], ["Cu", -1.857, 10.279, 14.701], ["Cu", 3.707, 0.811, 14.823], ["Cu", 3.988, 3.332, 14.72], ["Cu", 4.337, 5.764, 14.95], ["Cu", 4.613, 8.274, 14.749], ["Cu", 4.759, 10.865, 14.773], ["Cu", 9.839, 2.625, 12.65], ["Cu", -1.0, 5.157, 12.585], ["Cu", -0.739, 7.635, 12.594], ["Cu", -0.456, 10.119, 12.662], ["Cu", 5.19, 0.642, 12.729], ["Cu", 5.469, 3.124, 12.729], ["Cu", 5.713, 5.638, 12.673], ["Cu", 6.01, 8.161, 12.679], ["Cu", 6.242, 10.647, 12.696], ["Cu", 0.777, 1.175, 12.745], ["Cu", 1.079, 3.626, 12.633], ["Cu", 1.34, 6.15, 12.62], ["Cu", 1.618, 8.604, 12.674], ["Cu", 1.886, 11.123, 12.719], ["Cu", 7.501, 1.626, 12.759], ["Cu", 7.79, 4.135, 12.647], ["Cu", 8.047, 6.644, 12.592], ["Cu", -2.823, 9.154, 12.639], ["Cu", -2.539, 11.624, 12.688], ["Cu", 3.115, 2.135, 12.711], ["Cu", 3.419, 4.647, 12.68], ["Cu", 3.671, 7.118, 12.75], ["Cu", 3.949, 9.634, 12.688], ["Cu", 9.577, 0.17, 12.77], ["Cu", 9.235, 3.957, 10.593], ["Cu", -1.622, 6.464, 10.568], ["Cu", -1.363, 8.973, 10.597], ["Cu", -1.099, 11.46, 10.623], ["Cu", 4.582, 1.964, 10.645], ["Cu", 4.854, 4.455, 10.624], ["Cu", 5.108, 6.967, 10.632], ["Cu", 5.373, 9.468, 10.615], ["Cu", 5.615, 11.965, 10.648], ["Cu", 0.18, 2.462, 10.613], ["Cu", 0.457, 4.961, 10.585], ["Cu", 0.722, 7.469, 10.592], ["Cu", 0.982, 9.959, 10.622], ["Cu", 6.647, 0.466, 10.652], ["Cu", 6.905, 2.947, 10.632], ["Cu", 7.168, 5.453, 10.598], ["Cu", 7.43, 7.972, 10.588], ["Cu", -3.439, 10.472, 10.611], ["Cu", 2.241, 0.976, 10.641], ["Cu", 2.526, 3.465, 10.617], ["Cu", 2.8, 5.967, 10.618], ["Cu", 3.056, 8.457, 10.631], ["Cu", 3.303, 10.958, 10.636], ["Cu", 8.965, 1.455, 10.638], ["Si", 3.425, 8.233, 16.766], ["Si", 3.495, 2.136, 16.78], ["Si", -1.998, 8.317, 16.769], ["Si", 9.111, 2.105, 16.803], ["Si", 6.307, 5.995, 16.772], ["Si", 6.29, 0.216, 16.796], ["Si", 0.828, 6.067, 16.739], ["Si", 0.455, 0.052, 16.76], ["Pt", -3.044, 10.558, 17.0], ["Pt", 8.137, 4.381, 16.99], ["Pt", 2.601, 10.523, 17.103], ["Pt", 2.597, 4.417, 17.023], ["Pt", 5.317, 9.729, 17.011], ["Pt", 5.342, 3.751, 17.024], ["Pt", -0.17, 9.914, 16.988], ["Pt", -0.192, 3.79, 17.043], ["Si", -4.039, 9.099, 18.583], ["Si", 7.034, 3.114, 18.661], ["Si", 1.491, 9.117, 18.628], ["Si", 1.484, 3.117, 18.659], ["Si", 4.356, 11.141, 18.668], ["Si", 4.288, 5.156, 18.627], ["Si", -1.26, 11.167, 18.632], ["Si", -1.294, 5.174, 18.577], ["Pt", 2.507, 6.833, 18.602], ["Pt", 2.425, 0.872, 18.674], ["Pt", -3.054, 6.835, 18.559], ["Pt", 8.016, 0.868, 18.69], ["Pt", 5.3, 7.398, 18.62], ["Pt", 5.222, 1.436, 18.645], ["Pt", -0.278, 7.453, 18.55], ["Pt", -0.327, 1.424, 18.637], ["Si", 3.515, 8.129, 20.412], ["Si", 3.438, 2.166, 20.443], ["Si", -2.054, 8.123, 20.386], ["Si", 9.012, 2.175, 20.455], ["Si", 6.272, 6.127, 20.416], ["Si", 6.179, 0.121, 20.436], ["Si", 0.692, 6.143, 20.382], ["Si", 0.632, 0.121, 20.44], ["Pt", -3.043, 10.446, 20.434], ["Pt", 8.023, 4.492, 20.455], ["Pt", 2.518, 10.454, 20.465], ["Pt", 2.451, 4.492, 20.469], ["Pt", 5.302, 9.773, 20.456], ["Pt", 5.228, 3.798, 20.454], ["Pt", -0.281, 9.78, 20.438], ["Pt", -0.334, 3.815, 20.42], ["Si", -4.017, 9.118, 22.241], ["Si", 7.03, 3.138, 22.241], ["Si", 1.534, 9.118, 22.243], ["Si", 1.461, 3.139, 22.242], ["Si", 4.35, 11.129, 22.241], ["Si", 4.284, 5.152, 22.242], ["Si", -1.217, 11.128, 22.24], ["Si", -1.274, 5.147, 22.233], ["Pt", 2.535, 6.812, 22.238], ["Pt", 2.464, 0.813, 22.238], ["Pt", -3.023, 6.81, 22.222], ["Pt", 8.028, 0.818, 22.248], ["Pt", 5.328, 7.462, 22.232], ["Pt", 5.253, 1.473, 22.244], ["Pt", -0.24, 7.459, 22.219], ["Pt", -0.311, 1.479, 22.233]]}, "run_times": ["r²SCAN relaxation of a bulk crystal, in our DFT code (1 atoms): 6 s on 8 vCPUs (AMD EPYC).", "r²SCAN relaxation of a bulk crystal, in our DFT code (8 atoms): 27 s on 16 vCPUs (AMD EPYC).", "r²SCAN relaxation of the bulk crystals on their common plane lattice, in our DFT code (8 atoms): 80 s on 16 vCPUs (AMD EPYC).", "search for the stack's forms with the learned potentials PET-MAD-XS and PET-MAD, 2 runs (232 atoms): 956 to 964 s each on 16 vCPUs (AMD EPYC, Intel Xeon).", "r²SCAN relaxation of the stack, in our DFT code, 6 runs (230 to 234 atoms): 607 to 5,286 s each on 32 vCPUs (AMD EPYC, Intel Xeon).", "r²SCAN single point of a strained bulk crystal, in our DFT code, 2 runs (1 to 8 atoms): 64 to 83 s each on 16 vCPUs (AMD EPYC).", "r²SCAN single point, in our DFT code, 2 runs (232 atoms): 135 to 141 s each on one H100.", "r²SCAN relaxation of one of the parted halves, in our DFT code, 2 runs (112 to 120 atoms): 16 to 23 s each on one H100.", "r²SCAN single point, in our DFT code, 2 runs (112 to 120 atoms): 2,011 to 3,093 s each on 32 vCPUs (AMD EPYC, Intel Xeon).", "PBEsol relaxation of a bulk crystal, in our DFT code (1 atoms): 5 s on 8 vCPUs (AMD EPYC).", "PBEsol relaxation of a bulk crystal, in our DFT code (8 atoms): 21 s on 16 vCPUs (AMD EPYC).", "PBEsol single point, in our DFT code, 2 runs (112 to 120 atoms): 1,427 to 1,686 s each on 32 vCPUs (Intel Xeon).", "RPBE relaxation of a bulk crystal, in our DFT code (1 atoms): 5 s on 8 vCPUs (AMD EPYC).", "RPBE relaxation of a bulk crystal, in our DFT code (8 atoms): 25 s on 16 vCPUs (AMD EPYC).", "RPBE single point, in our DFT code, in which at least one calculation stopped for want of memory: 1,825 s on 32 vCPUs (AMD EPYC 9755).", "RPBE single point, in our DFT code, 2 runs (120 to 232 atoms): 55 to 84 s each on one H100.", "RPBE single point, in our DFT code (112 atoms): 906 s on 32 vCPUs (Intel Xeon).", "PBEsol single point, in our DFT code, in which at least one calculation stopped for want of memory: 2,191 s on 60 vCPUs (Intel Xeon).", "PBEsol single point, in our DFT code (232 atoms): 76 s on one H100.", "RPBE single point, in our DFT code, in which at least one calculation stopped for want of memory: 446 s on 60 vCPUs (Intel Xeon).", "r²SCAN transmission in our DFT code, 2 runs (432 atoms): 678 to 718 s each on one H100.", "PBEsol transmission in our DFT code (432 atoms): 231 s on one H100.", "LAK transmission in our DFT code (432 atoms): 771 s on one H100.", "transmission in our DFT code, with no result as it ran out of memory: 183 s on one H100.", "PBEsol+SOC transmission in our DFT code, in which at least one calculation stopped for want of memory, 2 runs: 5 to 1,548 s each on 32 vCPUs (AMD EPYC 9755, Intel Xeon)."]}